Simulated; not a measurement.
{"property": "hyperfine couplings of a paramagnetic defect, as ESR and ENDOR would see them", "host": "silicon", "formula": "Si", "defect": "Al on a site of Si next to an interstitial C", "symbol": "Al_Si–C_i", "charge": 0, "spin_S": "1/2", "method": "Every coupling is calculated by DFT, and not measured, in the plane-wave PAW program VASP 6.6.1 (a patched build), with the tensors as in Szász, Hornos, Marsman and Gali (Phys. Rev. B 88, 075202). Each is under its method's name: the screened hybrid HSE06; DD-PBE0, an unscreened hybrid with a share of 1/ε∞ = 0.089 of exact exchange (with ε∞ from HSE06 in our DFT code); the meta-GGA r²SCAN; or the GGA PBEsol. With less exact exchange a trapped carrier tends to spread further. The cell has 216 sites, on r²SCAN's lattice from our DFT code, with the Γ point alone, a cutoff of 400 eV and the PAW files Al_GW, C and Si_GW. The starting structure and the spin came from an earlier search over sites, shapes and spins, in r²SCAN and HSE06 in our DFT code. HSE06 relaxed it at that spin, aiming at forces under 0.05 eV/Å. Each method was then made self-consistent at that one structure and spin, from HSE06's orbitals. To show the one k-point's error, which is probably smaller in the hybrids, PBEsol was also run on a 2×2×2 Monkhorst–Pack mesh. The contact term includes VASP's perturbative term for the core's polarisation at C, which VASP finds with a GGA's potential in every method. It leaves out the frozen core's polarisation at Al and Si. The calculation is scalar-relativistic, with no spin–orbit coupling, and so has no g shift and no orbital term. It has no vibrations either. Nuclear spins, moments and abundances are from EasySpin's table, after Stone (IAEA INDC(NDS)-0658 and 0650).", "lab_check": "For nuclei other than transition-metal guests' own, the method passed its check against 73 measured couplings of 45 centres: HSE06's median error in a coupling's size was 7%, with 65 within 30%. DD-PBE0's was 7%, r²SCAN's 10% and PBEsol's 19%. HSE06's median error in 16 measured quadrupole couplings' sizes was 8%, and 58 of 71 centres had the point group of their source's model. Signs weren't checked, and many of the measured values were read from abstracts or from others' tables. Another 8 measured centres have no finished calculation.", "known_error": "In tests in HSE06 on a few centres, the largest coupling of the atom with the most spin changed by up to 7% in a cell twice as large (5 centres, in SiC, AlN, Si₃N₄ and HfO₂), by up to 3% with a higher cutoff and finer grids (9 centres), and by under 1% when relaxed further (10). In the first two of those tests, weaker couplings changed by up to 11% and 6%. All of those were at the Γ point. For five more centres in smaller cells of InGaZnO₄, In₂O₃ and ZnO, three of them at a mean-value point, the higher cutoff and finer grids changed none by over 4%. In narrower gaps the spin reaches further, and the errors are larger: for Se⁺ in Si, in PBEsol, 512 sites on a mesh changed the nearest Si's coupling by about 20%, and a weaker one by over a factor of two. Each PAW file was tested on a few small radicals or free ions, against all-electron X2C in PySCF in the same functional, with the coupling's operator by our own code. Each isotope below has VASP's error in a for the worst test with s-like spin, and for the worst with pure p or d spin, whose a comes from polarisation alone, where there was such a test. Those errors are percentages of the all-electron HSE06 value, and a positive one lies on the side away from zero. With p or d spin, much of r²SCAN's and PBEsol's difference from HSE06 in a is this error in the core's treatment, so b and the atoms' spins compare the functionals more fairly. The field gradients weren't tested in that way. Quadrupole couplings of B, Zn, Ga, Ge and In may be somewhat off. Searching 61 defects again, with three times the random moves, found a lower state at 7 of their 183 stable charges (4%).", "definitions": "Couplings are for H = S·A·I, with the state's whole spin S, and include the sign of the isotope's magnetic moment. The isotropic part a is the contact term. The axial part b is half of the dipolar principal value of largest size, so an axial tensor has a + 2b along its axis and a − b across it. At g = 2, 28.0 MHz splits a line by 1 mT. Vzz is the electric field gradient's principal value of largest size, and η is |Vxx − Vyy|/|Vzz|. In the methods other than HSE06, b and Vzz are from the principal values whose axes lie nearest to HSE06's. An atom's spin is the net spin, in electrons, of all the space that is nearer to it than to any other atom, so a vacancy's is shared among its neighbours. The parts by angular momentum are those within its PAW sphere, which misses much of a diffuse orbital and can take in some of a neighbour's. Places are in Å from the defect's middle. They and the axes are in the Cartesian frame of the primitive cell below. A small v is a vacancy.", "notes": ["The quadrupole coupling of Al may be somewhat too small, through its PAW file."], "structure_in_HSE06": {"in_words": "One C lies between the sites, with 2 Si at 1.82 Å and 1 Al at 1.88 Å. One Al lies 0.72 Å from a 4-fold site of Si, with 1 C at 1.88 Å and 4 Si at 2.35 to 2.93 Å. Those two atoms are 1.88 Å apart.", "atoms_as_element_x_y_z_spin": ["C 0.00 0.00 -0.94 0.59", "Al 0.00 0.00 0.94 0.01", "Si -1.25 1.24 -1.40 0.01", "Si 1.24 -1.24 -1.40 0.01", "Si 1.54 1.54 1.81 0.04", "Si -1.54 -1.54 1.81 0.04", "Si 0.03 2.78 -2.60 0.03", "Si 2.78 0.04 -2.60 0.03", "Si -2.78 -0.04 -2.60 0.03", "Si -0.04 -2.78 -2.60 0.03"]}, "spin_on_all_atoms_by_element": {"HSE06": {"Al": 0.01, "C": 0.59, "Si": 0.4}, "DD-PBE0": {"Al": 0.01, "C": 0.52, "Si": 0.47}, "r²SCAN": {"Al": 0.0, "C": 0.58, "Si": 0.42}, "PBEsol": {"Al": 0.01, "C": 0.39, "Si": 0.6}, "PBEsol on the mesh": {"Al": 0.01, "C": 0.45, "Si": 0.54}}, "isotopes": {"¹³C": {"I": "1/2", "γ/2π_MHz/T": 10.708, "natural_abundance_percent": 1.07, "tests_on_radicals": {"with s-like spin": {"all_electron_a_in_HSE06_MHz": 288, "VASP's_error_percent": {"HSE06": 1, "r²SCAN": 9, "PBEsol": 5}}, "with pure p spin": {"all_electron_a_in_HSE06_MHz": 83.2, "VASP's_error_percent": {"HSE06": 5, "r²SCAN": 40, "PBEsol": 19}}, "VASP's_error_in_b_in_HSE06_percent": 3}}, "²⁷Al": {"I": "5/2", "γ/2π_MHz/T": 11.103, "Q_barn": 0.1466, "natural_abundance_percent": 100.0, "tests_on_radicals": {"with s-like spin": {"all_electron_a_in_HSE06_MHz": 640, "VASP's_error_percent": {"HSE06": -1, "r²SCAN": -5, "PBEsol": 0}}, "with pure p spin": {"all_electron_a_in_HSE06_MHz": -118, "VASP's_error_percent": {"HSE06": 4, "r²SCAN": 11, "PBEsol": -4}}, "VASP's_error_in_b_in_HSE06_percent": 0}}, "²⁹Si": {"I": "1/2", "γ/2π_MHz/T": -8.465, "natural_abundance_percent": 4.6832, "tests_on_radicals": {"with s-like spin": {"all_electron_a_in_HSE06_MHz": -416, "VASP's_error_percent": {"HSE06": 1, "r²SCAN": -5, "PBEsol": 2}}, "with pure p spin": {"all_electron_a_in_HSE06_MHz": -145, "VASP's_error_percent": {"HSE06": 3, "r²SCAN": -15, "PBEsol": 8}}, "VASP's_error_in_b_in_HSE06_percent": -1}}}, "about_the_shells": "No symmetry was imposed on the runs. The approximate point group has those of the crystal's operations that keep the nearby atoms within 0.07 Å (0.2 Å in a flexible network, if its bonds match), and the main spins and their couplings within 15%, in HSE06 or on a mesh if one was run. Spins and tensors are averaged over it, since the supercell and its k-point often have less symmetry than the defect. Where they split like nuclei by more than that, the group found is too low. A shell is the nuclei of one element that lie about as far from the defect's middle and whose principal values match within about 5% of the largest, by symmetry or by chance. Its values are their mean, and its place, neighbours and axis are those of one of them. Only the defect's own atoms, those with the most spin and the most strongly coupled are given, and none that lies nearly as close to the defect's image in the next cell. The values are for one frozen structure, whose spin can be gathered on fewer atoms than ESR finds. A real centre that hops or tunnels between like distortions shows their average, and one on another of the host's sites may differ.", "approximate_point_group": "C2v", "shells": [{"nucleus": "¹³C", "count": 1, "role": "the defect's own and the one with the most spin in HSE06", "place_Å": "0.00 0.00 -0.94", "neighbours": "2 Si at 1.82 Å and 1 Al at 1.88 Å", "spin_on_each_atom": {"HSE06": 0.593, "DD-PBE0": 0.521, "r²SCAN": 0.576, "PBEsol": 0.391, "PBEsol on the mesh": 0.446}, "spin_in_its_sphere_in_HSE06": {"s": 0.018, "p": 0.291}, "isotropic_a_MHz": {"HSE06": 56.5, "DD-PBE0": 43.2, "r²SCAN": 104, "PBEsol": 31.3, "PBEsol on the mesh": 36.5}, "core's_part_of_a_in_HSE06_MHz": -60.1, "axial_b_MHz": {"HSE06": 50.5, "DD-PBE0": 45.2, "r²SCAN": 50.8, "PBEsol": 33.0, "PBEsol on the mesh": 37.9}, "principal_values_in_HSE06_MHz": [158, 6.86, 5.26], "axis_of_b_in_HSE06": "0.71 0.71 0.00"}, {"nucleus": "²⁷Al", "count": 1, "role": "the defect's own", "place_Å": "0.00 0.00 0.94", "from_the_nearest_atom_with_the_most_spin_Å": 1.88, "neighbours": "1 C at 1.88 Å and 2 Si at 2.35 Å", "spin_on_each_atom": {"HSE06": 0.006, "DD-PBE0": 0.009, "r²SCAN": 0.003, "PBEsol": 0.01, "PBEsol on the mesh": 0.015}, "spin_in_its_sphere_in_HSE06": {"s": -0.004, "p": -0.006, "d": 0.011}, "isotropic_a_MHz": {"HSE06": -38.8, "DD-PBE0": -31.2, "r²SCAN": -34.6, "PBEsol": -19.7, "PBEsol on the mesh": -23.8}, "axial_b_MHz": {"HSE06": 0.92, "DD-PBE0": 0.79, "r²SCAN": 0.9, "PBEsol": 0.67, "PBEsol on the mesh": 0.27}, "principal_values_in_HSE06_MHz": [-40.3, -39.3, -37.0], "axis_of_b_in_HSE06": "0.00 0.00 1.00", "quadrupole_coupling_eQVzz/h_MHz": {"HSE06": 36.4, "DD-PBE0": 35.4, "r²SCAN": 35.1, "PBEsol": 34.1, "PBEsol on the mesh": 33.9}, "η_in_HSE06": 0.04}, {"nucleus": "²⁹Si", "count": 2, "place_Å": "1.54 1.54 1.81", "from_the_nearest_atom_with_the_most_spin_Å": 3.51, "neighbours": "3 Si at 2.33 to 2.34 Å and 1 Al at 2.35 Å", "spin_on_each_atom": {"HSE06": 0.037, "DD-PBE0": 0.038, "r²SCAN": 0.037, "PBEsol": 0.03, "PBEsol on the mesh": 0.046}, "spin_in_its_sphere_in_HSE06": {"s": 0.004, "p": 0.015}, "isotropic_a_MHz": {"HSE06": -37.5, "DD-PBE0": -37.6, "r²SCAN": -40.9, "PBEsol": -36.2, "PBEsol on the mesh": -37.3}, "axial_b_MHz": {"PBEsol": -3.69, "PBEsol on the mesh": -6.15}, "principal_values_in_HSE06_MHz": [-47.6, -32.7, -32.2], "axis_of_b_in_HSE06": "0.53 0.53 0.67"}, {"nucleus": "²⁹Si", "count": 4, "place_Å": "0.03 2.78 -2.60", "from_the_nearest_atom_with_the_most_spin_Å": 3.24, "neighbours": "4 Si at 2.33 to 2.36 Å", "spin_on_each_atom": {"HSE06": 0.034, "DD-PBE0": 0.035, "r²SCAN": 0.035, "PBEsol": 0.035, "PBEsol on the mesh": 0.033}, "spin_in_its_sphere_in_HSE06": {"s": 0.004, "p": 0.012, "d": 0.001}, "isotropic_a_MHz": {"HSE06": -34.6, "DD-PBE0": -31.9, "r²SCAN": -36.1, "PBEsol": -26.6, "PBEsol on the mesh": -27.1}, "axial_b_MHz": {"HSE06": -4.37, "DD-PBE0": -4.39, "r²SCAN": -4.44, "PBEsol": -4.26, "PBEsol on the mesh": -3.86}, "principal_values_in_HSE06_MHz": [-43.3, -30.7, -29.7], "axis_of_b_in_HSE06": "0.60 0.57 -0.57"}, {"nucleus": "²⁹Si", "count": 2, "place_Å": "-1.24 1.24 -1.40", "from_the_nearest_atom_with_the_most_spin_Å": 1.82, "neighbours": "1 C at 1.82 Å and 3 Si at 2.33 to 2.46 Å", "spin_on_each_atom": {"HSE06": 0.011, "DD-PBE0": 0.017, "r²SCAN": 0.006, "PBEsol": 0.023, "PBEsol on the mesh": 0.021}, "spin_in_its_sphere_in_HSE06": {"s": -0.004, "p": -0.012, "d": 0.013}, "isotropic_a_MHz": {"HSE06": 32.5, "DD-PBE0": 25.5, "r²SCAN": 31.3, "PBEsol": 16.4, "PBEsol on the mesh": 17.3}, "axial_b_MHz": {"HSE06": -0.53, "DD-PBE0": -0.15, "r²SCAN": -0.68, "PBEsol": 0.36, "PBEsol on the mesh": 0.19}, "principal_values_in_HSE06_MHz": [33.5, 32.6, 31.5]}, {"nucleus": "²⁹Si", "count": 4, "place_Å": "4.12 -1.36 -3.91", "from_the_nearest_atom_with_the_most_spin_Å": 5.26, "neighbours": "4 Si at 2.34 to 2.36 Å", "spin_on_each_atom": {"HSE06": 0.012, "DD-PBE0": 0.013, "r²SCAN": 0.013, "PBEsol": 0.013, "PBEsol on the mesh": 0.013}, "spin_in_its_sphere_in_HSE06": {"s": 0.001, "p": 0.004}, "isotropic_a_MHz": {"HSE06": -11.5, "DD-PBE0": -12.2, "r²SCAN": -12.8, "PBEsol": -12.1, "PBEsol on the mesh": -11.3}, "axial_b_MHz": {"HSE06": -1.45, "DD-PBE0": -1.46, "r²SCAN": -1.48, "PBEsol": -1.37, "PBEsol on the mesh": -1.59}, "principal_values_in_HSE06_MHz": [-14.4, -10.2, -9.91], "axis_of_b_in_HSE06": "0.65 -0.52 -0.55"}, {"nucleus": "²⁹Si", "count": 4, "place_Å": "4.04 -1.33 1.58", "from_the_nearest_atom_with_the_most_spin_Å": 4.95, "neighbours": "4 Si at 2.36 to 2.37 Å", "spin_on_each_atom": {"HSE06": 0.001, "DD-PBE0": 0.002, "r²SCAN": 0.002, "PBEsol": 0.003, "PBEsol on the mesh": 0.003}, "isotropic_a_MHz": {"HSE06": -4.47, "DD-PBE0": -5.45, "r²SCAN": -5.47, "PBEsol": -6.32, "PBEsol on the mesh": -8.18}, "axial_b_MHz": {"HSE06": -0.21, "DD-PBE0": -0.26, "r²SCAN": -0.25, "PBEsol": -0.43, "PBEsol on the mesh": -0.27}, "principal_values_in_HSE06_MHz": [-4.88, -4.35, -4.17], "axis_of_b_in_HSE06": "0.93 0.00 0.36"}, {"nucleus": "²⁹Si", "count": 4, "caution": "Some of these results are doubtful; see the notes after them.", "place_Å": "1.36 -6.81 -6.59", "from_the_nearest_atom_with_the_most_spin_Å": 8.95, "neighbours": "4 Si at 2.35 to 2.36 Å", "spin_on_each_atom": {"HSE06": 0.003, "DD-PBE0": 0.003, "r²SCAN": 0.003, "PBEsol": 0.004, "PBEsol on the mesh": 0.004}, "isotropic_a_MHz": {"HSE06": -4.4, "DD-PBE0": -5.13, "r²SCAN": -5.01, "PBEsol": -5.5, "PBEsol on the mesh": -2.43}, "axial_b_MHz": {"HSE06": -0.22, "DD-PBE0": -0.23, "r²SCAN": -0.25, "PBEsol": -0.23, "PBEsol on the mesh": -0.38}, "principal_values_in_HSE06_MHz": [-4.84, -4.25, -4.09], "axis_of_b_in_HSE06": "0.70 -0.53 -0.48", "notes_on_the_results": {"caution": ["Between the one k-point and the mesh, PBEsol differs by over a third in this shell's largest hyperfine coupling, so every method is rough there."]}}], "agreement_between_methods": {"about": "Each is against HSE06. The overlap is 1 − Σ|s − s′|/Σ(|s| + |s′|) over all atoms, and is 1 where their spins are the same. The counts and the mean are over the shells above that have a principal value of 5 MHz or more in HSE06, and the mean is of the changes' sizes, in the principal value whose axis lies nearest to that of HSE06's largest.", "DD-PBE0": {"overlap_of_the_atoms'_spins": 0.93, "shells_with_the_same_sign_of_a": "6 of 6", "same_strongest_shell": true, "mean_change_in_the_largest_principal_value_percent": 12}, "r²SCAN": {"overlap_of_the_atoms'_spins": 0.97, "shells_with_the_same_sign_of_a": "6 of 6", "same_strongest_shell": true, "mean_change_in_the_largest_principal_value_percent": 11}, "PBEsol": {"overlap_of_the_atoms'_spins": 0.79, "shells_with_the_same_sign_of_a": "6 of 6", "same_strongest_shell": true, "mean_change_in_the_largest_principal_value_percent": 29}}, "host_crystal": {"space_group": "Fd-3m", "primitive_cell_Å": ["0.0000 2.7221 -2.7221", "-2.7221 -2.7221 0.0000", "0.0000 2.7221 2.7221"], "supercell_matrix": [[-3, -6, -3], [-3, 0, 3], [-3, 0, -3]], "nearest_image_Å": 16.3}, "run_times": ["a rough start in PBEsol or PBEsol+U, an HSE06 relaxation, and the couplings in HSE06 and then in the three other methods, and in PBEsol on a mesh, in VASP (217 atoms): 3,477 s on 32 vCPUs (Intel Xeon)."]}